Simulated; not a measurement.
{"formula": "TiNb3In2C2", "space_group": "P3m1", "property": "orbital make-up of the electronic states", "method": {"name": "r²SCAN, with Löwdin's projections of the states", "program": "our DFT code", "known_error": "In our tests on 61 crystals, our DFT code and VASP agreed within 0.05 eV on a centre and 1 point on a share nine times in ten, but another choice of orbitals often changes a share by 10 to 60% of itself, and typically moves a centre by 0.1 eV, or by 0.3 for an early metal's d and 0.7 for a metal's p."}, "notes": ["Our DFT code projects the states on free atoms' orbitals, made orthogonal by Löwdin's method, and our own script averages over energy, so counts and shares are approximate.", "A shell's centre is the mean energy of the middle 80% of its filled states, over all its element's atoms, and its marks are the means around their 10% and 90% points. Its count includes its share of the bonds, so a formally empty shell has one too.", "Energies are from the Fermi level, and states are counted down to −17 eV. A shell may have gaps between its marks, so its centre is a mean and needn't be a level. Weight in a distant band can pull a mark far out, and the centre too.", "Densities of states are of both spins, and are converged to about 5%, except beside narrow peaks and in dips. Those at the Fermi level are averaged over about 0.1 eV, so beside a steep edge they take in its tail.", "The rest of the states lies in shells that aren't named, such as most elements' outer s, or in no orbital, as between the atoms. Most metals' empty p shells aren't projected on, so their neighbours' counts and shares take in part of that weight.", "These states are calculated without spin–orbit coupling, which would split In 5p."], "values": {"filled_shells": {"Ti 3d": {"electrons_per_atom": 2.8, "centre_eV": -2.56, "lower_mark_eV": -6.6, "upper_mark_eV": -0.5}, "Nb 4d": {"electrons_per_atom": 4.1, "centre_eV": -3.08, "lower_mark_eV": null, "upper_mark_eV": -0.7}, "In 5s": {"electrons_per_atom": 1.1, "centre_eV": -5.92, "lower_mark_eV": -8.8, "upper_mark_eV": -2.5}, "In 5p": {"electrons_per_atom": 2.2, "centre_eV": -3.26, "lower_mark_eV": null, "upper_mark_eV": -1.3}, "C 2p": {"electrons_per_atom": 3.2, "centre_eV": -4.45, "lower_mark_eV": -5.8, "upper_mark_eV": -3.0}}, "states_at_the_fermi_level_per_eV_per_atom": 0.32, "mean_states_per_eV_per_atom_in_ranges_from_the_fermi_level": {"−1.5 to 0 eV": 0.41, "−0.3 to 0 eV": 0.39, "0 to 0.3 eV": 0.4, "0 to 1.5 eV": 0.6}, "shares_at_the_fermi_level_percent": {"Nb 4d": 66, "Ti 3d": 19, "In 5p": 8, "C 2p": 3, "the rest": 3}, "states_at_the_fermi_level_per_eV_per_atom_of_its_element": {"Ti 3d": 0.47, "Nb 4d": 0.56, "In 5s": 0.005, "In 5p": 0.11, "C 2p": 0.043}}, "structure": {"cell": {"a": 3.156, "c": 14.447}, "sites": [["Ti", "1a", 0, 0, 0], ["Nb", "1a", 0, 0, 0.3349], ["Nb", "1b", "1/3", "2/3", 0.5014], ["Nb", "1b", "1/3", "2/3", 0.8381], ["In", "1a", 0, 0, 0.6699], ["In", "1b", "1/3", "2/3", 0.1661], ["C", "1c", "2/3", "1/3", 0.4179], ["C", "1c", "2/3", "1/3", 0.9249]], "relaxed_in": "r²SCAN", "starting_structure": "a calculated one from the Open Quantum Materials Database"}, "ground_state": {"method": "r²SCAN", "program": "our DFT code", "energy_above_hull_meV_per_atom": 0, "magnetic_order": "none"}, "notes_on_the_results": {"notes": ["Part of Nb 4d lies far down, among the s bands, which pull its lower mark down to −7.6 eV, so that isn't given as a value.", "Part of In 5p lies far down, among the s bands, which pull its lower mark down to −7.5 eV, so that isn't given as a value.", "Within 1.5 eV of the Fermi level the density of states, per eV and atom and averaged over about 0.1 eV, is highest (0.82) at +1.25 eV. Within 1.5 eV of the Fermi level it is lowest (0.23) at −0.65 eV."]}, "run_times": {"this_property": ["Our DFT code, r²SCAN single point with density of states (8 atoms, 507 k-points, 2,880-point k-mesh for the density of states): 22 s on 16 vCPUs (AMD EPYC)."]}}